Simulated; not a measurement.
{"formula": "V2Fe3Ge2", "space_group": "R3m", "property": "refractive index and optical absorption", "method": {"name": "r²SCAN by independent particles, moved to HSE06's gap, without excitons, local fields, phonons or spin–orbit coupling", "program": "dft", "known_error": "In our tests on 54 crystals with direct gaps over 1.2 eV, it missed the refractive index measured below the gap by 3% on average, while Abbe numbers were about a quarter too high, and absorption near the edge was often only half the measured."}, "notes": ["The onsets share the error of HSE06's gap. In our tests on eight compounds of Cr, Fe, Co or Ni without moments, HSE06's gap was always wider than the measured one, by 0.5 to 2.3 eV, about as much as it lay above plain r²SCAN's.", "Coordinates of k are in the reciprocal axes of the conventional cell.", "The remaining notes are on the crystal's structure and ground state.", "r²SCAN puts the magnetic metals Cr, Fe and Co too low in energy beside many of their compounds, so one that has been made can seem unstable, most of all where that element is among its competing phases.", "In an intermetallic compound, boride, carbide or silicide of a transition metal, the gap in r²SCAN can be too wide as well as too narrow."], "structure": {"cell": {"a": 3.95, "c": 19.143}, "sites": [["V", "3a", 0, 0, 0], ["V", "3a", 0, 0, 0.4904], ["Fe", "3a", 0, 0, 0.1227], ["Fe", "3a", 0, 0, 0.6177], ["Fe", "3a", 0, 0, 0.8707], ["Ge", "3a", 0, 0, 0.2522], ["Ge", "3a", 0, 0, 0.7414]], "relaxed_in": "r²SCAN", "starting_structure": "a calculated one from the Open Quantum Materials Database"}, "values": {"refractive_index_at_long_wavelengths": 5.12, "electronic_permittivity": 26.3, "refractive_index_at_589_nm": 6.84, "refractive_index_at_589_nm_by_polarisation": {"across c": 7.15, "along c": 6.16}, "birefringence_at_long_wavelengths": 0.086, "birefringence_at_589_nm": 0.985, "abbe_number": null, "onset_of_direct_absorption_at_1_per_μm_eV": 1.58, "onset_above_band_gap_eV": 0.33, "onset_of_direct_absorption_at_10_per_μm_eV": 1.77, "direct_absorption_at_589_nm_per_μm": 59, "efficiency_of_an_ideal_solar_cell_0.5_μm_thick_by_direct_absorption_percent": 23.0}, "ground_state": {"method": "r²SCAN", "program": "dft", "energy_above_hull_meV_per_atom": 86, "magnetic_order": "none"}, "notes_on_the_results": {"notes": ["Every transition is moved up by 0.65 eV, which makes the least direct gap 1.50 eV, as in HSE06. The band gap in HSE06 is 1.26 eV, and without phonons nothing is absorbed between the two.", "The transition across r²SCAN's least direct gap, at the zone-boundary point k = (0, 0.5, 1), is forbidden or nearly so: its Kane energy 2|p|²/m is under 0.01 eV. The first transition at that point whose mean Kane energy is 1 eV or more lies 1.67 eV higher.", "The polarisations' onsets lie close together: their spread, from where one reaches 1 per μm to where all do, is 0.03 eV.", "Up to 8 eV, the mean ε₂, smoothed, has a peak of 49 at 2.6 eV.", "Light of 589 nm lies above the direct gap, so the index there is the real part of a complex one, which we haven't tested and which can change fast with the wavelength. The mean index doesn't rise from 656 nm to 486, where it is 7.91 and 6.35, so it has no Abbe number.", "Sunlight (AM1.5G) offers 37.3 mA/cm² above the band gap of 1.26 eV, of which a film 500 nm thick on a mirror, with no reflection at its front, absorbs 26.3. With only the radiative loss of a perfect absorber with that gap, a film's efficiency would be 23.0%."]}, "run_times": {"this_property": ["HSE06 single point with band energies (7 atoms, 196 k-points, bands at 4 k-points): 40 s on 16 vCPUs (AMD EPYC).", "r²SCAN single point with independent-particle optics, 2 runs (7 atoms, 392 k-points): 15 s (1 k-point for the optics, 35 empty bands) and 2.4 min (46 empty bands) on 4 vCPUs (AMD EPYC).", "Together these used 21 vCPU-minutes."]}}